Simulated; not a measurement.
{"formula": "PtSnS", "space_group": "Pca2_1", "property": "Mössbauer parameters", "of": {"nucleus": "119Sn"}, "method": {"name": "r²SCAN", "program": "dft", "known_error": "In our tests its isomer shifts missed 27 measured ones by 0.12 mm/s on average, and its splittings were typically a quarter off, and too large for tin(II)."}, "notes": ["The parameters are for atoms at rest. The splitting has the sign of eQVzz, for the excited nucleus's tabulated quadrupole moment Q of −132 mb (Stone, IAEA, INDC(NDS)-0833, 2021).", "The isomer shift is against CaSnO₃ or SnO₂, from the density at the nucleus by a straight line that is fitted to measured shifts. How well it ranks similar crystals hasn't been tested.", "Spin–orbit coupling is left out, which can move the gradients at and beside Pt and Sn. In our tests it moved some heavy elements' by next to nothing, and Bi's in Bi₂Se₃ by over half."], "structure": {"cell": {"a": 6.166, "b": 6.173, "c": 6.144}, "sites": [["Pt", "4a", 0.0072, 0.2359, 0], ["Sn", "4a", 0.1164, 0.6334, 0.1131], ["S", "4a", 0.1196, 0.1278, 0.3788]], "relaxed_in": "r²SCAN", "starting_structure": "a calculated one from the Open Quantum Materials Database"}, "values": {"sites": {"Sn": {"isomer_shift_mm_per_s": 1.86, "quadrupole_splitting_mm_per_s": -1.69, "Vzz_1e21_V_per_m2": 20.3, "asymmetry": 0.03, "Vzz_axis": "towards a neighbouring S"}}}, "ground_state": {"method": "r²SCAN", "program": "dft", "energy_above_hull_meV_per_atom": 0, "magnetic_order": "none"}, "notes_on_the_results": {"notes": ["By Löwdin's projections, Sn's valence shell holds 1.44 s and 2.36 p electrons, of which the p orbital along the axis of Vzz holds 0.61 electrons, and the two across it 0.87 each on average. These counts move charge from anions to cations, so they compare only between sites with like neighbours, and to about 0.03 electron. They can explain a change of tens of percent in a gradient, but no smaller one. In a few test crystals an s electron was worth about +3.6 mm/s of shift, and a p electron −0.4.", "The remaining notes are on the crystal's structure and ground state.", "At its size, the gap in r²SCAN is typically 20 to 40% too narrow, by our tests, and can be under half the real one."]}, "run_times": {"this_property": ["r²SCAN single point with electric field gradients (12 atoms, 200 k-points): 12 s on 4 vCPUs (AMD EPYC).", "r²SCAN single point (12 atoms, 200 k-points): 22 s on 4 vCPUs (AMD EPYC).", "Together these used 2.3 vCPU-minutes."]}}